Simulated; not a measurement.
{"series": "Exchange of EtCp in M(EtCp)2 with NH3, in the gas", "what_changes": "the central atom, M", "about": "These values are gathered from the members' own records, and the series may have further members that aren't given here. A pair of members is compared in the methods that have both. The methods disagree on it if two put it in opposite orders, each by more than any stated margin, and it's otherwise too close to tell if one is within that margin. Signs are counted likewise. A percentage is null where the mean size is within the margin. Agreement between methods doesn't show that they're right.", "quantities": [{"quantity": "the reaction's enthalpy at 298 K, in kJ/mol", "methods_and_checks": ["Single points, in Gaussian bases, on PBE0-D3(BJ) structures, with shared vibrational and spin–orbit terms. CCSD(T) is in a triple-zeta basis, with MP2's correction to quadruple zeta. A member may never have been made. The check that follows covers only the members that are marked as within it. On 30 measured exchange enthalpies (nearly all the mean, per ligand, of replacing all of a centre's halides, methyls or hydrides with HF or water), ωB97M-V is off by a mean of 5 kJ/mol (11%), and passes the marks that were set beforehand."], "members": [{"member": "Mg(EtCp)2", "ωB97M-V": 94.5, "PBE0-D3(BJ)": 100.2, "r²SCAN-D4": 99.4, "ωB97M(2)": 95.4, "CCSD(T)": 93.0}, {"member": "Mn(EtCp)2", "note": "Without the double hybrid the functionals' values of the reaction energy still span 50 kJ/mol, and no CCSD(T) decides between them. The methods disagree on the spin of Mn(EtCp)2: the sextet is lower in PBE0-D3(BJ). Every value is for the doublet. Its own record has more doubts.", "ωB97M-V": 85.6, "PBE0-D3(BJ)": 50.5, "r²SCAN-D4": 100.2, "ωB97M(2)": 194.1}, {"member": "Ru(EtCp)2", "ωB97M-V": 299.2, "PBE0-D3(BJ)": 294.6, "r²SCAN-D4": 282.9, "ωB97M(2)": 324.0, "CCSD(T)": 308.0}, {"member": "Co(EtCp)2", "note": "The reaction energy by ωB97M(2) lies 100 kJ/mol outside the range of ωB97M-V, PBE0-D3(BJ) and r²SCAN-D4. Either side may be wrong, as where one determinant describes a species badly. In ωB97M-V the quartet of Co(EtCp)2 is only 18 kJ/mol higher, which is too little to be sure of its spin. The methods disagree on the spin of Co(EtCp)(NH2): the broken-symmetry doublet (a mixture of spins, with ⟨S²⟩ = 1.01 in ωB97M-V) is lower in ωB97M(2). Every value is for the quartet.", "ωB97M-V": 125.3, "PBE0-D3(BJ)": 121.1, "r²SCAN-D4": 162.0, "ωB97M(2)": 261.7}, {"member": "Ni(EtCp)2", "ωB97M-V": 122.9, "PBE0-D3(BJ)": 119.4, "r²SCAN-D4": 124.3, "ωB97M(2)": 150.2}], "agreement": {"margin": 4.0, "all methods": {"on_each_member's_sign": {"agree": 5, "disagree": 0}, "on_each_pair's_order": {"agree": 7, "disagree": 2, "too_close_to_tell": 1}}, "PBE0-D3(BJ) against ωB97M-V": {"on_each_member's_sign": {"agree": 5, "disagree": 0}, "on_each_pair's_order": {"agree": 9, "disagree": 0, "too_close_to_tell": 1}, "mean_difference": -8.34, "mean_absolute_difference_as_percent_of_the_mean_size": 7.3, "mean_absolute_difference_in_changes_between_members_as_percent_of_their_mean_size": 18.1}, "r²SCAN-D4 against ωB97M-V": {"on_each_member's_sign": {"agree": 5, "disagree": 0}, "on_each_pair's_order": {"agree": 8, "disagree": 0, "too_close_to_tell": 2}, "mean_difference": 8.26, "mean_absolute_difference_as_percent_of_the_mean_size": 10.2, "mean_absolute_difference_in_changes_between_members_as_percent_of_their_mean_size": 26.0}, "ωB97M(2) against ωB97M-V": {"on_each_member's_sign": {"agree": 5, "disagree": 0}, "on_each_pair's_order": {"agree": 7, "disagree": 2, "too_close_to_tell": 1}, "mean_difference": 59.6, "mean_absolute_difference_as_percent_of_the_mean_size": 40.9, "mean_absolute_difference_in_changes_between_members_as_percent_of_their_mean_size": 77.4}, "CCSD(T) against ωB97M-V": {"on_each_member's_sign": {"agree": 2, "disagree": 0}, "on_each_pair's_order": {"agree": 1, "disagree": 0}, "mean_difference": 3.65, "mean_absolute_difference_as_percent_of_the_mean_size": 2.6, "mean_absolute_difference_in_changes_between_members_as_percent_of_their_mean_size": 5.0}}}, {"quantity": "the saddle point's enthalpy over the separate reactants at 298 K, in kJ/mol", "methods_and_checks": ["Single points, in Gaussian bases, on PBE0-D3(BJ) structures, with shared vibrational and spin–orbit terms. CCSD(T) is in a triple-zeta basis, with MP2's correction to quadruple zeta. A member may never have been made. The check that follows covers only the members that are marked as within it. A check on 9 measured activation energies (of β-hydride elimination from alkyls of B, Al and Ga, and of the decay of SiH4, Si2H6 and GeH4) missed its marks, as only 5 gave a saddle in PBE0. With ωB97M-V added for such saddles, 9 of the same cases give one, and ωB97M-V is off by a mean of 10 kJ/mol (6.3%), and most on Si2H6, whose saddle lies under its products. Its changes between like molecules are 83% off, and too few are clear for a verdict. Any complex of the two reactants isn't calculated here. Where a Lewis acid meets a base such as NH3 or H2O, the barrier from their complex can be higher by 100 kJ/mol or more."], "members": [{"member": "Mg(EtCp)2", "note": "In enthalpy the saddle lies below the separate products, so parting those takes more than this barrier.", "ωB97M-V": 69.6, "PBE0-D3(BJ)": 65.1, "r²SCAN-D4": 60.9, "ωB97M(2)": 72.5, "CCSD(T)": 71.5}, {"member": "Mn(EtCp)2", "note": "The saddle is a doublet, and leads to products of that spin or to their complex. Reaching the sextet product needs a change of spin, and a saddle in that spin may lie lower. Without the double hybrid the functionals' values of the reaction energy still span 50 kJ/mol, and no CCSD(T) decides between them. The methods disagree on the spin of Mn(EtCp)2: the sextet is lower in PBE0-D3(BJ). Every value is for the doublet. Its own record has more doubts.", "ωB97M-V": 200.9, "PBE0-D3(BJ)": 176.1, "r²SCAN-D4": 155.6, "ωB97M(2)": 220.6}, {"member": "Ru(EtCp)2", "note": "In enthalpy the saddle lies below the separate products, so parting those takes more than this barrier.", "ωB97M-V": 239.1, "PBE0-D3(BJ)": 215.0, "r²SCAN-D4": 190.5, "ωB97M(2)": 235.8, "CCSD(T)": 230.2}, {"member": "Co(EtCp)2", "note": "The saddle is a doublet, and leads to products of that spin or to their complex. Reaching the quartet product needs a change of spin, and a saddle in that spin may lie lower. The reaction energy by ωB97M(2) lies 100 kJ/mol outside the range of ωB97M-V, PBE0-D3(BJ) and r²SCAN-D4. Either side may be wrong, as where one determinant describes a species badly. In ωB97M-V the quartet of Co(EtCp)2 is only 18 kJ/mol higher, which is too little to be sure of its spin. Its own record has more doubts.", "ωB97M-V": 138.7, "PBE0-D3(BJ)": 121.5, "r²SCAN-D4": 111.8, "ωB97M(2)": 172.3}, {"member": "Ni(EtCp)2", "ωB97M-V": 128.0, "PBE0-D3(BJ)": 114.8, "r²SCAN-D4": 113.5, "ωB97M(2)": 159.1}], "agreement": {"margin": 4.0, "all methods": {"on_each_member's_sign": {"agree": 5, "disagree": 0}, "on_each_pair's_order": {"agree": 9, "disagree": 0, "too_close_to_tell": 1}}, "PBE0-D3(BJ) against ωB97M-V": {"on_each_member's_sign": {"agree": 5, "disagree": 0}, "on_each_pair's_order": {"agree": 10, "disagree": 0}, "mean_difference": -16.8, "mean_absolute_difference_as_percent_of_the_mean_size": 10.8, "mean_absolute_difference_in_changes_between_members_as_percent_of_their_mean_size": 12.5}, "r²SCAN-D4 against ωB97M-V": {"on_each_member's_sign": {"agree": 5, "disagree": 0}, "on_each_pair's_order": {"agree": 9, "disagree": 0, "too_close_to_tell": 1}, "mean_difference": -28.8, "mean_absolute_difference_as_percent_of_the_mean_size": 18.5, "mean_absolute_difference_in_changes_between_members_as_percent_of_their_mean_size": 26.9}, "ωB97M(2) against ωB97M-V": {"on_each_member's_sign": {"agree": 5, "disagree": 0}, "on_each_pair's_order": {"agree": 10, "disagree": 0}, "mean_difference": 16.8, "mean_absolute_difference_as_percent_of_the_mean_size": 11.7, "mean_absolute_difference_in_changes_between_members_as_percent_of_their_mean_size": 24.8}, "CCSD(T) against ωB97M-V": {"on_each_member's_sign": {"agree": 2, "disagree": 0}, "on_each_pair's_order": {"agree": 1, "disagree": 0}, "mean_difference": -3.5, "mean_absolute_difference_as_percent_of_the_mean_size": 3.5, "mean_absolute_difference_in_changes_between_members_as_percent_of_their_mean_size": 6.4}}}]}